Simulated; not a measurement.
{"formula": "Mg2Pd4SnBi", "space_group": "R-3m", "property": "orbital make-up of the electronic states", "method": {"name": "r²SCAN, with Löwdin's projections of the states", "program": "our DFT code", "known_error": "In our tests on 61 crystals, our DFT code and VASP agreed within 0.05 eV on a centre and 1 point on a share nine times in ten, but another choice of orbitals often changes a share by 10 to 60% of itself, and typically moves a centre by 0.1 eV, or by 0.3 for an early metal's d and 0.7 for a metal's p."}, "notes": ["Our DFT code projects the states on free atoms' orbitals, made orthogonal by Löwdin's method, and our own script averages over energy, so counts and shares are approximate.", "A shell's centre is the mean energy of the middle 80% of its filled states, over all its element's atoms, and its marks are the means around their 10% and 90% points. Its count includes its share of the bonds, so a formally empty shell has one too.", "Energies are from the Fermi level, and states are counted down to −12 eV, or −17 for Sn 5s, Sn 5p, Bi 6s and Bi 6p. A shell may have gaps between its marks, so its centre is a mean and needn't be a level. Weight in a distant band can pull a mark far out, and the centre too.", "Densities of states are of both spins, and are converged to about 5%, except beside narrow peaks and in dips. Those at the Fermi level are averaged over about 0.1 eV, so beside a steep edge they take in its tail.", "The rest of the states lies in shells that aren't named, such as most elements' outer s, or in no orbital, as between the atoms. Most metals' empty p shells aren't projected on, so their neighbours' counts and shares take in part of that weight.", "These states are calculated without spin–orbit coupling, which would split Bi 6p and Sn 5p."], "structure": {"cell": {"a": 4.607, "c": 22.936}, "sites": [["Mg", "6c", 0, 0, 0.2508], ["Pd", "6c", 0, 0, 0.1181], ["Pd", "6c", 0, 0, 0.3704], ["Sn", "3a", 0, 0, 0], ["Bi", "3b", 0, 0, 0.5]], "relaxed_in": "r²SCAN", "starting_structure": "a calculated one from the Alexandria database"}, "values": {"filled_shells": {"Pd 4d": {"electrons_per_atom": 9.5, "centre_eV": -3.24, "lower_mark_eV": -4.7, "upper_mark_eV": -1.8}, "Sn 5s": {"electrons_per_atom": 1.4, "centre_eV": -8.33, "lower_mark_eV": -9.5, "upper_mark_eV": -2.4}, "Sn 5p": {"electrons_per_atom": 3.1, "centre_eV": -3.77, "lower_mark_eV": -6.0, "upper_mark_eV": -0.5}, "Bi 6s": {"electrons_per_atom": 1.8, "centre_eV": -11.35, "lower_mark_eV": -12.3, "upper_mark_eV": -3.3}, "Bi 6p": {"electrons_per_atom": 3.7, "centre_eV": -3.85, "lower_mark_eV": -6.0, "upper_mark_eV": -0.7}}, "states_at_the_fermi_level_per_eV_per_atom": 0.33, "mean_states_per_eV_per_atom_in_ranges_from_the_fermi_level": {"−1.5 to 0 eV": 0.48, "−0.3 to 0 eV": 0.36, "0 to 0.3 eV": 0.32, "0 to 1.5 eV": 0.24}, "shares_at_the_fermi_level_percent": {"Pd 4d": 33, "Sn 5p": 22, "Bi 6p": 18, "Sn 5s": 4, "Bi 6s": 2, "the rest": 22}, "states_at_the_fermi_level_per_eV_per_atom_of_its_element": {"Pd 4d": 0.21, "Sn 5s": 0.098, "Sn 5p": 0.57, "Bi 6s": 0.056, "Bi 6p": 0.47}}, "ground_state": {"method": "r²SCAN", "program": "our DFT code", "energy_above_hull_meV_per_atom": 43, "magnetic_order": "none"}, "notes_on_the_results": {"notes": ["Within 1.5 eV of the Fermi level the density of states, per eV and atom and averaged over about 0.1 eV, is highest (0.80) at −1.20 eV. It stays above half of that from −1.38 to −0.63 eV. Within 1.5 eV of the Fermi level it is lowest (0.17) at +1.35 eV."]}, "run_times": {"this_property": ["Our DFT code, r²SCAN single point with density of states (8 atoms, 9×9×9 k-mesh, 17×17×17 k-mesh for the density of states): 31 s on 16 vCPUs (AMD EPYC)."]}}